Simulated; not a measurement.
{"series": "on α-cristobalite SiO₂(101) with 4.9 single silanols per nm²: first SiCl₄ binds at O–H and loses Cl as HCl; then H₂O replaces the grafted group's Cl with OH, releasing HCl (three times); and in this step MMe₃ binds at the grafted group's O–H and loses Me as CH₄", "what_changes": "the central atom M", "about": "These values are gathered from the members' own records, and the series may have further members that aren't given here. A pair of members is compared in the methods that have both. The methods disagree on it if two put it in opposite orders, each by more than any stated margin, and it's otherwise too close to tell if one is within that margin. Signs are counted likewise. A percentage is null where the mean size is within the margin. Agreement between methods doesn't show that they're right.", "quantities": [{"quantity": "the barrier from the lowest earlier minimum on the surface to the saddle, in eV", "methods_and_checks": ["Plane-wave PAW DFT on slabs in VASP 6.6.1, with no zero-point terms. A learned potential proposed the structures, r²SCAN+rVV10 converged them, and any other method is a single point on those. This sort of step missed our check against measurements. Against 4 measured apparent activation energies, of silanes with silica's OH and of water with Al–CH₃, with zero-point terms added, r²SCAN+rVV10 was off by 0.27 eV on average (31% of their mean size), and too low in 2. On the same structures the error was 0.26 eV (30%) in HSE06-D3(BJ), 0.28 eV (33%) in rev-vdW-DF2, 0.48 eV (56%) in RPBE. Of 5 differences over 0.3 eV between those cases, r²SCAN+rVV10 had the right sign in 3, and was off by 0.45 eV (55%) on average. One reference was measured in supercritical CO₂, and one is our slope through two measured rates. No barrier of a metal precursor, or on a nitride, was checked. As a rough test of energies, one molecule's ligand exchanges in r²SCAN+rVV10 released this share of a whole cycle's measured heat, which includes the film's condensation: 72% for Al₂O₃. These checks, and any counts of repeated searches, are from calculations in our DFT code, another code. On our DFT code's structures for 81 cases, VASP's barriers and energies differed from that code's by a mean 0.016 eV in r²SCAN+rVV10 (1.4% of their mean size), by 0.009 eV or less in HSE06-D3(BJ) and RPBE (under 1%), and by 0.031 eV in rev-vdW-DF2 (3%). In the 38 quickest of 64 cases that were repeated whole, r²SCAN+rVV10's values differed by a median 0.013 eV (1%). But three of those searches ended with another path or site, and had values up to fourfold, or 1.5 eV, apart. RPBE has no dispersion term, so can put a state that dispersion binds, as it does a large adsorbed molecule, far too high. The methods' agreement is therefore also counted without it. A value “on a cluster” is a hybrid's on the slab, corrected to the named method on a cluster that is cut from it, and so isn't independent of that hybrid's."], "members": [{"member": "Al (monomer)", "r²SCAN+rVV10": 0.54, "CCSD(T) on a cluster": 0.67, "HSE06-D3(BJ)": 0.52, "rev-vdW-DF2": 0.48, "RPBE": 0.39, "ωB97M-V on a cluster": 0.63}, {"member": "Ga", "r²SCAN+rVV10": 0.75, "CCSD(T) on a cluster": 0.96, "HSE06-D3(BJ)": 0.8, "rev-vdW-DF2": 0.7, "RPBE": 0.71, "ωB97M-V on a cluster": 0.92}, {"member": "In", "r²SCAN+rVV10": 0.64, "CCSD(T) on a cluster": 0.83, "HSE06-D3(BJ)": 0.68, "rev-vdW-DF2": 0.59, "RPBE": 0.59, "ωB97M-V on a cluster": 0.8}], "agreement": {"margin": 0.03, "all methods but CCSD(T) on a cluster and RPBE and ωB97M-V on a cluster": {"on_each_member's_sign": {"agree": 3, "disagree": 0}, "on_each_pair's_order": {"agree": 3, "disagree": 0}}, "all methods": {"on_each_member's_sign": {"agree": 3, "disagree": 0}, "on_each_pair's_order": {"agree": 3, "disagree": 0}}, "HSE06-D3(BJ) against r²SCAN+rVV10": {"on_each_member's_sign": {"agree": 3, "disagree": 0}, "on_each_pair's_order": {"agree": 3, "disagree": 0}, "mean_difference": 0.0233, "mean_absolute_difference_as_percent_of_the_mean_size": 5.7, "mean_absolute_difference_in_changes_between_members_as_percent_of_their_mean_size": 33.3}, "rev-vdW-DF2 against r²SCAN+rVV10": {"on_each_member's_sign": {"agree": 3, "disagree": 0}, "on_each_pair's_order": {"agree": 3, "disagree": 0}, "mean_difference": -0.0533, "mean_absolute_difference_as_percent_of_the_mean_size": 8.3, "mean_absolute_difference_in_changes_between_members_as_percent_of_their_mean_size": 4.8}, "CCSD(T) on a cluster against r²SCAN+rVV10": {"on_each_member's_sign": {"agree": 3, "disagree": 0}, "on_each_pair's_order": {"agree": 3, "disagree": 0}, "mean_difference": 0.177, "mean_absolute_difference_as_percent_of_the_mean_size": 27.5, "mean_absolute_difference_in_changes_between_members_as_percent_of_their_mean_size": 38.1}, "RPBE against r²SCAN+rVV10": {"on_each_member's_sign": {"agree": 3, "disagree": 0}, "on_each_pair's_order": {"agree": 3, "disagree": 0}, "mean_difference": -0.08, "mean_absolute_difference_as_percent_of_the_mean_size": 12.4, "mean_absolute_difference_in_changes_between_members_as_percent_of_their_mean_size": 52.4}, "ωB97M-V on a cluster against r²SCAN+rVV10": {"on_each_member's_sign": {"agree": 3, "disagree": 0}, "on_each_pair's_order": {"agree": 3, "disagree": 0}, "mean_difference": 0.14, "mean_absolute_difference_as_percent_of_the_mean_size": 21.8, "mean_absolute_difference_in_changes_between_members_as_percent_of_their_mean_size": 38.1}}}, {"quantity": "the largest rise on the whole way from the reactants to the products, any desorption included, in eV", "methods_and_checks": ["Plane-wave PAW DFT on slabs in VASP 6.6.1, with no zero-point terms. A learned potential proposed the structures, r²SCAN+rVV10 converged them, and any other method is a single point on those. This sort of step missed our check against measurements. Against 4 measured apparent activation energies, of silanes with silica's OH and of water with Al–CH₃, with zero-point terms added, r²SCAN+rVV10 was off by 0.27 eV on average (31% of their mean size), and too low in 2. On the same structures the error was 0.26 eV (30%) in HSE06-D3(BJ), 0.28 eV (33%) in rev-vdW-DF2, 0.48 eV (56%) in RPBE. Of 5 differences over 0.3 eV between those cases, r²SCAN+rVV10 had the right sign in 3, and was off by 0.45 eV (55%) on average. One reference was measured in supercritical CO₂, and one is our slope through two measured rates. No barrier of a metal precursor, or on a nitride, was checked. As a rough test of energies, one molecule's ligand exchanges in r²SCAN+rVV10 released this share of a whole cycle's measured heat, which includes the film's condensation: 72% for Al₂O₃. These checks, and any counts of repeated searches, are from calculations in our DFT code, another code. On our DFT code's structures for 81 cases, VASP's barriers and energies differed from that code's by a mean 0.016 eV in r²SCAN+rVV10 (1.4% of their mean size), by 0.009 eV or less in HSE06-D3(BJ) and RPBE (under 1%), and by 0.031 eV in rev-vdW-DF2 (3%). In the 38 quickest of 64 cases that were repeated whole, r²SCAN+rVV10's values differed by a median 0.013 eV (1%). But three of those searches ended with another path or site, and had values up to fourfold, or 1.5 eV, apart. RPBE has no dispersion term, so can put a state that dispersion binds, as it does a large adsorbed molecule, far too high. The methods' agreement is therefore also counted without it. A value “on a cluster” is a hybrid's on the slab, corrected to the named method on a cluster that is cut from it, and so isn't independent of that hybrid's."], "members": [{"member": "Al (monomer)", "r²SCAN+rVV10": 0.54, "CCSD(T) on a cluster": 0.67, "HSE06-D3(BJ)": 0.52, "rev-vdW-DF2": 0.48, "RPBE": 0.39, "ωB97M-V on a cluster": 0.63}, {"member": "Ga", "r²SCAN+rVV10": 0.75, "CCSD(T) on a cluster": 0.96, "HSE06-D3(BJ)": 0.8, "rev-vdW-DF2": 0.7, "RPBE": 0.79, "ωB97M-V on a cluster": 0.92}, {"member": "In", "r²SCAN+rVV10": 0.64, "CCSD(T) on a cluster": 0.83, "HSE06-D3(BJ)": 0.68, "rev-vdW-DF2": 0.59, "RPBE": 0.66, "ωB97M-V on a cluster": 0.8}], "agreement": {"margin": 0.03, "all methods but CCSD(T) on a cluster and RPBE and ωB97M-V on a cluster": {"on_each_member's_sign": {"agree": 3, "disagree": 0}, "on_each_pair's_order": {"agree": 3, "disagree": 0}}, "all methods": {"on_each_member's_sign": {"agree": 3, "disagree": 0}, "on_each_pair's_order": {"agree": 3, "disagree": 0}}, "HSE06-D3(BJ) against r²SCAN+rVV10": {"on_each_member's_sign": {"agree": 3, "disagree": 0}, "on_each_pair's_order": {"agree": 3, "disagree": 0}, "mean_difference": 0.0233, "mean_absolute_difference_as_percent_of_the_mean_size": 5.7, "mean_absolute_difference_in_changes_between_members_as_percent_of_their_mean_size": 33.3}, "rev-vdW-DF2 against r²SCAN+rVV10": {"on_each_member's_sign": {"agree": 3, "disagree": 0}, "on_each_pair's_order": {"agree": 3, "disagree": 0}, "mean_difference": -0.0533, "mean_absolute_difference_as_percent_of_the_mean_size": 8.3, "mean_absolute_difference_in_changes_between_members_as_percent_of_their_mean_size": 4.8}, "CCSD(T) on a cluster against r²SCAN+rVV10": {"on_each_member's_sign": {"agree": 3, "disagree": 0}, "on_each_pair's_order": {"agree": 3, "disagree": 0}, "mean_difference": 0.177, "mean_absolute_difference_as_percent_of_the_mean_size": 27.5, "mean_absolute_difference_in_changes_between_members_as_percent_of_their_mean_size": 38.1}, "RPBE against r²SCAN+rVV10": {"on_each_member's_sign": {"agree": 3, "disagree": 0}, "on_each_pair's_order": {"agree": 3, "disagree": 0}, "mean_difference": -0.03, "mean_absolute_difference_as_percent_of_the_mean_size": 10.9, "mean_absolute_difference_in_changes_between_members_as_percent_of_their_mean_size": 90.5}, "ωB97M-V on a cluster against r²SCAN+rVV10": {"on_each_member's_sign": {"agree": 3, "disagree": 0}, "on_each_pair's_order": {"agree": 3, "disagree": 0}, "mean_difference": 0.14, "mean_absolute_difference_as_percent_of_the_mean_size": 21.8, "mean_absolute_difference_in_changes_between_members_as_percent_of_their_mean_size": 38.1}}}, {"quantity": "the saddle's energy from the gas, in eV", "methods_and_checks": ["Plane-wave PAW DFT on slabs in VASP 6.6.1, with no zero-point terms. A learned potential proposed the structures, r²SCAN+rVV10 converged them, and any other method is a single point on those. This sort of step missed our check against measurements. Against 4 measured apparent activation energies, of silanes with silica's OH and of water with Al–CH₃, with zero-point terms added, r²SCAN+rVV10 was off by 0.27 eV on average (31% of their mean size), and too low in 2. On the same structures the error was 0.26 eV (30%) in HSE06-D3(BJ), 0.28 eV (33%) in rev-vdW-DF2, 0.48 eV (56%) in RPBE. Of 5 differences over 0.3 eV between those cases, r²SCAN+rVV10 had the right sign in 3, and was off by 0.45 eV (55%) on average. One reference was measured in supercritical CO₂, and one is our slope through two measured rates. No barrier of a metal precursor, or on a nitride, was checked. As a rough test of energies, one molecule's ligand exchanges in r²SCAN+rVV10 released this share of a whole cycle's measured heat, which includes the film's condensation: 72% for Al₂O₃. These checks, and any counts of repeated searches, are from calculations in our DFT code, another code. On our DFT code's structures for 81 cases, VASP's barriers and energies differed from that code's by a mean 0.016 eV in r²SCAN+rVV10 (1.4% of their mean size), by 0.009 eV or less in HSE06-D3(BJ) and RPBE (under 1%), and by 0.031 eV in rev-vdW-DF2 (3%). In the 38 quickest of 64 cases that were repeated whole, r²SCAN+rVV10's values differed by a median 0.013 eV (1%). But three of those searches ended with another path or site, and had values up to fourfold, or 1.5 eV, apart. RPBE has no dispersion term, so can put a state that dispersion binds, as it does a large adsorbed molecule, far too high. The methods' agreement is therefore also counted without it. A value “on a cluster” is a hybrid's on the slab, corrected to the named method on a cluster that is cut from it, and so isn't independent of that hybrid's."], "members": [{"member": "Al (monomer)", "r²SCAN+rVV10": -0.71, "CCSD(T) on a cluster": -0.54, "HSE06-D3(BJ)": -0.66, "rev-vdW-DF2": -0.58, "RPBE": 0.09, "ωB97M-V on a cluster": -0.55}, {"member": "Ga", "r²SCAN+rVV10": -0.1, "CCSD(T) on a cluster": 0.07, "HSE06-D3(BJ)": -0.05, "rev-vdW-DF2": 0.0, "RPBE": 0.79, "ωB97M-V on a cluster": 0.05}, {"member": "In", "r²SCAN+rVV10": -0.26, "CCSD(T) on a cluster": -0.11, "HSE06-D3(BJ)": -0.22, "rev-vdW-DF2": -0.16, "RPBE": 0.66, "ωB97M-V on a cluster": -0.14}], "agreement": {"margin": 0.03, "all methods but CCSD(T) on a cluster and RPBE and ωB97M-V on a cluster": {"on_each_member's_sign": {"agree": 2, "disagree": 0, "too_close_to_tell": 1}, "on_each_pair's_order": {"agree": 3, "disagree": 0}}, "all methods": {"on_each_member's_sign": {"agree": 0, "disagree": 3}, "on_each_pair's_order": {"agree": 3, "disagree": 0}}, "HSE06-D3(BJ) against r²SCAN+rVV10": {"on_each_member's_sign": {"agree": 3, "disagree": 0}, "on_each_pair's_order": {"agree": 3, "disagree": 0}, "mean_difference": 0.0467, "mean_absolute_difference_as_percent_of_the_mean_size": 13.1, "mean_absolute_difference_in_changes_between_members_as_percent_of_their_mean_size": 1.6}, "rev-vdW-DF2 against r²SCAN+rVV10": {"on_each_member's_sign": {"agree": 2, "disagree": 0, "too_close_to_tell": 1}, "on_each_pair's_order": {"agree": 3, "disagree": 0}, "mean_difference": 0.11, "mean_absolute_difference_as_percent_of_the_mean_size": 30.8, "mean_absolute_difference_in_changes_between_members_as_percent_of_their_mean_size": 4.9}, "CCSD(T) on a cluster against r²SCAN+rVV10": {"on_each_member's_sign": {"agree": 2, "disagree": 1}, "on_each_pair's_order": {"agree": 3, "disagree": 0}, "mean_difference": 0.163, "mean_absolute_difference_as_percent_of_the_mean_size": 45.8, "mean_absolute_difference_in_changes_between_members_as_percent_of_their_mean_size": 3.3}, "RPBE against r²SCAN+rVV10": {"on_each_member's_sign": {"agree": 0, "disagree": 3}, "on_each_pair's_order": {"agree": 3, "disagree": 0}, "mean_difference": 0.87, "mean_absolute_difference_as_percent_of_the_mean_size": 243.9, "mean_absolute_difference_in_changes_between_members_as_percent_of_their_mean_size": 19.7}, "ωB97M-V on a cluster against r²SCAN+rVV10": {"on_each_member's_sign": {"agree": 2, "disagree": 1}, "on_each_pair's_order": {"agree": 3, "disagree": 0}, "mean_difference": 0.143, "mean_absolute_difference_as_percent_of_the_mean_size": 40.2, "mean_absolute_difference_in_changes_between_members_as_percent_of_their_mean_size": 6.6}}}, {"quantity": "the adsorption energy, in eV", "methods_and_checks": ["Plane-wave PAW DFT on slabs in VASP 6.6.1, with no zero-point terms. A learned potential proposed the structures, r²SCAN+rVV10 converged them, and any other method is a single point on those. This sort of step missed our check against measurements. Against 4 measured apparent activation energies, of silanes with silica's OH and of water with Al–CH₃, with zero-point terms added, r²SCAN+rVV10 was off by 0.27 eV on average (31% of their mean size), and too low in 2. On the same structures the error was 0.26 eV (30%) in HSE06-D3(BJ), 0.28 eV (33%) in rev-vdW-DF2, 0.48 eV (56%) in RPBE. Of 5 differences over 0.3 eV between those cases, r²SCAN+rVV10 had the right sign in 3, and was off by 0.45 eV (55%) on average. One reference was measured in supercritical CO₂, and one is our slope through two measured rates. No barrier of a metal precursor, or on a nitride, was checked. As a rough test of energies, one molecule's ligand exchanges in r²SCAN+rVV10 released this share of a whole cycle's measured heat, which includes the film's condensation: 72% for Al₂O₃. These checks, and any counts of repeated searches, are from calculations in our DFT code, another code. On our DFT code's structures for 81 cases, VASP's barriers and energies differed from that code's by a mean 0.016 eV in r²SCAN+rVV10 (1.4% of their mean size), by 0.009 eV or less in HSE06-D3(BJ) and RPBE (under 1%), and by 0.031 eV in rev-vdW-DF2 (3%). In the 38 quickest of 64 cases that were repeated whole, r²SCAN+rVV10's values differed by a median 0.013 eV (1%). But three of those searches ended with another path or site, and had values up to fourfold, or 1.5 eV, apart. RPBE has no dispersion term, so can put a state that dispersion binds, as it does a large adsorbed molecule, far too high. The methods' agreement is therefore also counted without it. A value “on a cluster” is a hybrid's on the slab, corrected to the named method on a cluster that is cut from it, and so isn't independent of that hybrid's."], "members": [{"member": "Al (monomer)", "r²SCAN+rVV10": -1.24, "CCSD(T) on a cluster": -1.21, "HSE06-D3(BJ)": -1.18, "rev-vdW-DF2": -1.07, "RPBE": -0.3, "ωB97M-V on a cluster": -1.19}, {"member": "Ga", "r²SCAN+rVV10": -0.85, "CCSD(T) on a cluster": -0.88, "HSE06-D3(BJ)": -0.84, "rev-vdW-DF2": -0.7, "RPBE": 0.08, "ωB97M-V on a cluster": -0.87}, {"member": "In", "r²SCAN+rVV10": -0.91, "CCSD(T) on a cluster": -0.94, "HSE06-D3(BJ)": -0.9, "rev-vdW-DF2": -0.75, "RPBE": 0.07, "ωB97M-V on a cluster": -0.94}], "agreement": {"margin": 0.03, "all methods but CCSD(T) on a cluster and RPBE and ωB97M-V on a cluster": {"on_each_member's_sign": {"agree": 3, "disagree": 0}, "on_each_pair's_order": {"agree": 3, "disagree": 0}}, "all methods": {"on_each_member's_sign": {"agree": 1, "disagree": 2}, "on_each_pair's_order": {"agree": 2, "disagree": 0, "too_close_to_tell": 1}}, "HSE06-D3(BJ) against r²SCAN+rVV10": {"on_each_member's_sign": {"agree": 3, "disagree": 0}, "on_each_pair's_order": {"agree": 3, "disagree": 0}, "mean_difference": 0.0267, "mean_absolute_difference_as_percent_of_the_mean_size": 2.7, "mean_absolute_difference_in_changes_between_members_as_percent_of_their_mean_size": 12.8}, "rev-vdW-DF2 against r²SCAN+rVV10": {"on_each_member's_sign": {"agree": 3, "disagree": 0}, "on_each_pair's_order": {"agree": 3, "disagree": 0}, "mean_difference": 0.16, "mean_absolute_difference_as_percent_of_the_mean_size": 16.0, "mean_absolute_difference_in_changes_between_members_as_percent_of_their_mean_size": 5.1}, "CCSD(T) on a cluster against r²SCAN+rVV10": {"on_each_member's_sign": {"agree": 3, "disagree": 0}, "on_each_pair's_order": {"agree": 3, "disagree": 0}, "mean_difference": -0.01, "mean_absolute_difference_as_percent_of_the_mean_size": 3.0, "mean_absolute_difference_in_changes_between_members_as_percent_of_their_mean_size": 15.4}, "RPBE against r²SCAN+rVV10": {"on_each_member's_sign": {"agree": 1, "disagree": 2}, "on_each_pair's_order": {"agree": 2, "disagree": 0, "too_close_to_tell": 1}, "mean_difference": 0.95, "mean_absolute_difference_as_percent_of_the_mean_size": 95.0, "mean_absolute_difference_in_changes_between_members_as_percent_of_their_mean_size": 12.8}, "ωB97M-V on a cluster against r²SCAN+rVV10": {"on_each_member's_sign": {"agree": 3, "disagree": 0}, "on_each_pair's_order": {"agree": 3, "disagree": 0}, "mean_difference": 0.0, "mean_absolute_difference_as_percent_of_the_mean_size": 3.3, "mean_absolute_difference_in_changes_between_members_as_percent_of_their_mean_size": 20.5}}}, {"quantity": "the reaction energy, in eV", "methods_and_checks": ["Plane-wave PAW DFT on slabs in VASP 6.6.1, with no zero-point terms. A learned potential proposed the structures, r²SCAN+rVV10 converged them, and any other method is a single point on those. This sort of step missed our check against measurements. Against 4 measured apparent activation energies, of silanes with silica's OH and of water with Al–CH₃, with zero-point terms added, r²SCAN+rVV10 was off by 0.27 eV on average (31% of their mean size), and too low in 2. On the same structures the error was 0.26 eV (30%) in HSE06-D3(BJ), 0.28 eV (33%) in rev-vdW-DF2, 0.48 eV (56%) in RPBE. Of 5 differences over 0.3 eV between those cases, r²SCAN+rVV10 had the right sign in 3, and was off by 0.45 eV (55%) on average. One reference was measured in supercritical CO₂, and one is our slope through two measured rates. No barrier of a metal precursor, or on a nitride, was checked. As a rough test of energies, one molecule's ligand exchanges in r²SCAN+rVV10 released this share of a whole cycle's measured heat, which includes the film's condensation: 72% for Al₂O₃. These checks, and any counts of repeated searches, are from calculations in our DFT code, another code. On our DFT code's structures for 81 cases, VASP's barriers and energies differed from that code's by a mean 0.016 eV in r²SCAN+rVV10 (1.4% of their mean size), by 0.009 eV or less in HSE06-D3(BJ) and RPBE (under 1%), and by 0.031 eV in rev-vdW-DF2 (3%). In the 38 quickest of 64 cases that were repeated whole, r²SCAN+rVV10's values differed by a median 0.013 eV (1%). But three of those searches ended with another path or site, and had values up to fourfold, or 1.5 eV, apart. RPBE has no dispersion term, so can put a state that dispersion binds, as it does a large adsorbed molecule, far too high. The methods' agreement is therefore also counted without it. A value “on a cluster” is a hybrid's on the slab, corrected to the named method on a cluster that is cut from it, and so isn't independent of that hybrid's."], "members": [{"member": "Al (monomer)", "r²SCAN+rVV10": -2.69, "HSE06-D3(BJ)": -2.58, "rev-vdW-DF2": -2.5, "RPBE": -1.93}, {"member": "Ga", "r²SCAN+rVV10": -1.78, "HSE06-D3(BJ)": -1.68, "rev-vdW-DF2": -1.64, "RPBE": -1.08}, {"member": "In", "r²SCAN+rVV10": -1.86, "HSE06-D3(BJ)": -1.76, "rev-vdW-DF2": -1.73, "RPBE": -1.15}], "agreement": {"margin": 0.03, "all methods but RPBE": {"on_each_member's_sign": {"agree": 3, "disagree": 0}, "on_each_pair's_order": {"agree": 3, "disagree": 0}}, "all methods": {"on_each_member's_sign": {"agree": 3, "disagree": 0}, "on_each_pair's_order": {"agree": 3, "disagree": 0}}, "HSE06-D3(BJ) against r²SCAN+rVV10": {"on_each_member's_sign": {"agree": 3, "disagree": 0}, "on_each_pair's_order": {"agree": 3, "disagree": 0}, "mean_difference": 0.103, "mean_absolute_difference_as_percent_of_the_mean_size": 4.9, "mean_absolute_difference_in_changes_between_members_as_percent_of_their_mean_size": 1.1}, "rev-vdW-DF2 against r²SCAN+rVV10": {"on_each_member's_sign": {"agree": 3, "disagree": 0}, "on_each_pair's_order": {"agree": 3, "disagree": 0}, "mean_difference": 0.153, "mean_absolute_difference_as_percent_of_the_mean_size": 7.3, "mean_absolute_difference_in_changes_between_members_as_percent_of_their_mean_size": 6.6}, "RPBE against r²SCAN+rVV10": {"on_each_member's_sign": {"agree": 3, "disagree": 0}, "on_each_pair's_order": {"agree": 3, "disagree": 0}, "mean_difference": 0.723, "mean_absolute_difference_as_percent_of_the_mean_size": 34.3, "mean_absolute_difference_in_changes_between_members_as_percent_of_their_mean_size": 6.6}}}]}